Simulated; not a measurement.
{"subject": "Diffusion of one S adatom on monolayer MoTe₂", "series": ["Adatoms on monolayer MoTe₂, in which the adatom changes", "S adatoms on free-standing monolayers, in which the monolayer changes"], "substrate": "The cell has Mo₁₆Te₃₂ and one adatom, in 14.16 × 14.16 Å at 60°, and is 19.1 Å high. The sheet is free-standing, with no atom held, and its unstrained r²SCAN+rVV10 lattice constant is 3.540 Å. The clean slab was relaxed in each semilocal method, also from one random shake, which found nothing lower by over 0.02 eV.", "method": {"r²SCAN+rVV10": "Plane-wave PAW in the DFT code, with a cutoff of 450 eV (the middle of a smooth one), 2 × 2 k-points centred on Γ, Gaussian smearing of 0.01 eV extrapolated to zero, and a dipole correction. Spin is collinear, with a free moment. Each site and saddle is converged to 0.03 eV/Å on DFT's own forces, and each saddle's DFT curvature along its path is negative or nearly zero, unless a doubt says otherwise. Forces had an SCF tolerance of 1e-6 eV an atom, which is looser than the default. Each energy had the default, and the program's search for lower electronic states.", "rev-vdW-DF2": "Converged in the same way at its own lattice constant (-0.0%), with a cutoff of 420 eV. r²SCAN+rVV10's points didn't give its barriers, so it had a search of its own, from those paths.", "PBEsol": "Converged in the same way at its own lattice constant (-1.4%), with a cutoff of 420 eV. r²SCAN+rVV10's points didn't give its barriers, so it had a search of its own, from those paths.", "HSE06+D3(BJ)": "Single points on r²SCAN+rVV10's structures, at 420 eV, with the search for lower electronic states. D3 has its published weights, under which its coefficients can jump along a path, so the barriers are HSE06's without it. Only each route's highest saddle was repeated.", "search": "The learned potential PET-MAD-S v1.6.0, corrected to this case's 36 r²SCAN+rVV10 points, proposed the structures. From 8 unlike places it found 1 site and traced 1 path between sites. Exchange with the surface's atoms isn't covered. Every energy here is DFT's, but which sites a saddle joins, and the stability of each point in other directions, rest on that corrected potential.", "left_out": "The energies have no zero-point or thermal part, and no spin–orbit coupling. The cell is neutral, and the surface has no defects but those named."}, "known_errors": ["Against 87 measured barriers on flat faces, mostly of metals, r²SCAN+rVV10's median error is 26% (0.08 eV), more often too high than too low, which misses our mark of 20%. Between cases that share an adatom or a substrate and differ by over 0.1 eV, it has the right order in 169 of 186 pairs, with a mean error of 47% of the mean difference. The measurements have errors too, and those of different laboratories sometimes differ severalfold. Only 9 of them aren't on metals (Ge(001), Si(001), TiO2(110), graphene), and there the median error is 31% (0.09 eV), or 26% in PBEsol.", "Against 26 measured adsorption energies of metal atoms, nearly all on metals, r²SCAN+rVV10's median error is 26% (0.53 eV; always guessing the measured median gives 15%), and it binds too strongly in 21. That misses our mark of 10%.", "A harder search from other starts, begun on another potential, was made for 10 random cases of this sort. It changed 1 of 8 barriers by over 0.03 eV (+0.03 eV), and 1 more had a value in only one of the searches. Rearranged structures are only met by chance, and it met one over 0.1 eV below the usual search's lowest in none of those cases. In one its lowest site was 0.4 eV (15%) higher.", "In 5 random cases on sheets, a wider cell changed barriers by a mean of 0.01 eV (2% of their mean size) and at most 0.02 eV, and adsorption energies by a mean of 0.03 eV (1% of their mean size) and at most 0.08 eV. In 1 case the larger cell gave no barrier."], "meanings": "An adsorption energy is from the clean slab and the free atom, and is negative where the atom binds. A barrier for hopping is the highest saddle on the lowest route that was found from the adatom's lowest site to a copy of it, less that site's energy. A structure counts as rearranged, and not as a site, if an atom of the slab has left its place, or if the adatom lies over 2 Å below where it would touch the slab from above (by covalent radii).", "doubts": ["Some of these results are doubtful; see the notes after them."], "energies_eV": {"barrier for hopping, in the easiest direction": {"rev-vdW-DF2": 1.07, "PBEsol": 1.046}, "adsorption energy": {"r²SCAN+rVV10": -2.105, "rev-vdW-DF2": -2.173, "PBEsol": -2.384, "HSE06+D3(BJ)": -2.219}}, "not_found": ["r²SCAN+rVV10 has no barrier for hopping in the easiest direction, as it didn't converge on a saddle at the top of the path."], "agreement_between_methods": ["The barrier for hopping spans 0.024 eV among these 2 methods, or 2% of their mean size.", "The adsorption energy spans 0.279 eV among these 4 methods, or 13% of their mean size.", "They agree on the sign of each energy that more than one of them gives."], "rates_per_second": {"about": "At 25, 100, 250 and 400 °C, for crossing one copy of that saddle from the site that its barrier counts from, by transition-state theory with no tunnelling or recrossing. The prefactors haven't been checked against measurements, and an error of 0.1 eV in a barrier changes a rate 49-fold at 25 °C and 5.6-fold at 400 °C.", "hopping, in the easiest direction": {"prefactor": "6.2e12, 7.8e12, 1.1e13, 1.4e13 (assumed to be kT/h, so these rates may be tenfold off or more)", "rev-vdW-DF2": "5.1e-6, 2.7e-2, 5.4e2, 1.4e5", "PBEsol": "1.3e-5, 5.8e-2, 9.1e2, 2.1e5", "fastest_over_slowest": "2.5, 2.1, 1.7, 1.5"}}, "sites_and_saddles_in_r²SCAN+rVV10": {"lowest site": {"place": "the site above Te", "nearest_neighbours_A": "1 Te at 2.26", "height_over_the_clean_slab's_outermost_atom_A": 2.07, "most_displaced_atom_of_the_slab": "Te, by 0.19 Å", "adatom's_Bader_charge_e": -0.64, "adatom's_Hirshfeld_moment_muB": 0.0, "highest_filled_and_lowest_empty_level_at_the_sampled_k_points_from_the_vacuum_eV": {"r²SCAN+rVV10": [-5.44, -4.16], "HSE06+D3(BJ)": [-5.6, -3.98]}, "atoms_around_the_adatom_A": "S 0.00 0.00 0.00; Te 0.00 0.00 -2.26; Te 1.77 3.07 -2.05; Te 3.54 -0.01 -2.05; Te 1.77 -3.07 -2.05; Te -1.77 3.07 -2.05; Te -1.78 -3.07 -2.05; Te -3.55 -0.01 -2.05"}}, "in_the_other_searches": {"rev-vdW-DF2": {"lowest site": {"place": "the site above Te", "nearest_neighbours_A": "1 Te at 2.29", "size_of_the_adatom's_moment_muB": 0.0}, "saddle of the easiest hop": {"place": "0.8 Å from a hexagon's centre", "nearest_neighbours_A": "2 Te at 2.61", "size_of_the_adatom's_moment_muB": 0.7}}, "PBEsol": {"lowest site": {"place": "the site above Te", "nearest_neighbours_A": "1 Te at 2.27", "size_of_the_adatom's_moment_muB": 0.0}, "saddle of the easiest hop": {"place": "0.8 Å from a hexagon's centre", "nearest_neighbours_A": "2 Te at 2.56", "size_of_the_adatom's_moment_muB": 0.0}}}, "clean_surface": {"band_edges_on_a_Γ_centred_3x3_mesh_from_the_vacuum_eV": {"r²SCAN+rVV10": [-5.07, -3.9], "HSE06+D3(BJ)": [-5.21, -3.7]}, "the_same_at_the_k_points_of_the_adatom's_runs,_which_can_miss_the_edges": {"r²SCAN+rVV10": [-5.17, -3.78], "HSE06+D3(BJ)": [-5.31, -3.57]}}, "free_atom": {"moment_muB": {"r²SCAN+rVV10": 2.0, "rev-vdW-DF2": 2.0, "PBEsol": 2.0, "HSE06+D3(BJ)": 2.0}}, "notes_on_the_results": {"doubts": ["In rev-vdW-DF2 the spin differs between a site and its saddle. The barrier assumes that it changes freely, and a crossing of the two states elsewhere on the path could lie higher."]}, "run_times": ["r²SCAN+rVV10 scan of a sheet's lattice constant in the DFT code (3 atoms): 17 s on 8 vCPUs (AMD EPYC).", "r²SCAN+rVV10 relaxation of a clean slab (48 atoms): 219 s on 16 vCPUs (AMD EPYC).", "search for sites and paths on the learned potential PET-MAD-S v1.6.0 (49 atoms): 34 s on 8 vCPUs (AMD EPYC).", "r²SCAN+rVV10 single points that steer the search in the DFT code, 3 runs (49 atoms): 18 to 21 s each on one H100.", "search for sites and paths on the learned potential PET-MAD-S v1.6.0, corrected to the DFT points so far, 10 runs (49 atoms): 52 to 149 s each on 8 vCPUs (AMD EPYC, Intel Xeon).", "r²SCAN+rVV10 points that settle a minimum, and its search for lower states, in the DFT code (49 atoms): 38 s on one H100.", "r²SCAN+rVV10 points that settle a saddle, and its search for lower states, in the DFT code, 2 runs (49 atoms): 442 to 455 s each on one H100.", "r²SCAN+rVV10 single point of a clean slab, with the search for lower states, in the DFT code (48 atoms): 441 s on 16 vCPUs (Intel Xeon).", "r²SCAN+rVV10 states of a free atom in the DFT code (1 atoms): 236 s on 8 vCPUs (AMD EPYC).", "r²SCAN+rVV10 single point of a clean slab, for its band edges, in the DFT code (48 atoms): 10 s on 32 vCPUs (Intel Xeon).", "rev-vdW-DF2 scan of a sheet's lattice constant in the DFT code (3 atoms): 22 s on 8 vCPUs (AMD EPYC).", "rev-vdW-DF2 relaxation of a clean slab, 2 runs (48 atoms): 20 to 241 s each on 16 vCPUs (Intel Xeon 6975P-C, Intel Xeon Platinum 8488C).", "rev-vdW-DF2 single point of a clean slab, with the search for lower states, in the DFT code (48 atoms): 79 s on 16 vCPUs (AMD EPYC).", "rev-vdW-DF2 states of a free atom in the DFT code (1 atoms): 130 s on 8 vCPUs (AMD EPYC).", "rev-vdW-DF2 points that settle a minimum, and its search for lower states, in the DFT code (49 atoms): 31 s on one H100.", "rev-vdW-DF2 single points that steer the search in the DFT code, 4 runs (49 atoms): 15 to 19 s each on one H100.", "rev-vdW-DF2 points that settle a saddle, and its search for lower states, in the DFT code (49 atoms): 94 s on one H100.", "PBEsol scan of a sheet's lattice constant in the DFT code (3 atoms): 17 s on 8 vCPUs (AMD EPYC).", "PBEsol relaxation of a clean slab, 2 runs (48 atoms): 15 to 191 s each on 16 vCPUs (AMD EPYC, Intel Xeon).", "PBEsol single point of a clean slab, with the search for lower states, in the DFT code (48 atoms): 82 s on 16 vCPUs (Intel Xeon).", "PBEsol states of a free atom in the DFT code (1 atoms): 37 s on 8 vCPUs (AMD EPYC).", "PBEsol points that settle a minimum, and its search for lower states, in the DFT code (49 atoms): 27 s on one H100.", "PBEsol single points that steer the search in the DFT code, 3 runs (49 atoms): 12 to 16 s each on one H100.", "PBEsol points that settle a saddle, and its search for lower states, in the DFT code, 2 runs (49 atoms): 62 to 97 s each on one H100.", "HSE06+D3(BJ) single point of a clean slab, with the search for lower states, in the DFT code (48 atoms): 46 s on one H100.", "HSE06+D3(BJ) states of a free atom in the DFT code (1 atoms): 141 s on 8 vCPUs (AMD EPYC 9755).", "HSE06+D3(BJ) single point of a clean slab, for its band edges, in the DFT code (48 atoms): 9 s on one H100.", "HSE06+D3(BJ) single points, with the search for lower states, in the DFT code (49 atoms): 42 s on one H100."]}